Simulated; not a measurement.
{"formula": "Pd4Sn3Ge", "space_group": "Pm", "property": "band gap", "method": {"name": "HSE06, without phonons or spin–orbit coupling", "program": "dft", "known_error": "In our tests HSE06 closed several narrow gaps, of up to 0.3 eV, and an optical one of 0.75 eV. A zero can also be false where the real crystal has a lower symmetry."}, "structure": {"cell": {"a": 6.073, "b": 3.812, "c": 6.45, "beta": 90.26}, "sites": [["Pd", "1a", 0, 0, 0], ["Pd", "1a", 0.4711, 0, 0.109], ["Pd", "1b", 0.0044, 0.5, 0.6013], ["Pd", "1b", 0.4915, 0.5, 0.473], ["Sn", "1a", 0.3056, 0, 0.707], ["Sn", "1a", 0.8031, 0, 0.3795], ["Sn", "1b", 0.69, 0.5, 0.8875], ["Ge", "1b", 0.186, 0.5, 0.211]], "relaxed_in": "r²SCAN", "starting_structure": "a calculated one from the Open Quantum Materials Database"}, "values": {"band_gap_eV": 0.0, "band_gap_with_spin_orbit_eV": null}, "ground_state": {"method": "r²SCAN", "program": "dft", "energy_above_hull_meV_per_atom": 13, "band_gap_eV": 0.0, "band_gap_with_spin_orbit_eV": 0.0, "magnetic_order": "none"}, "notes_on_the_results": {"notes": ["HSE06 with spin–orbit coupling wasn't run, since so plain a metal would have no gap with it either."]}, "run_times": {"this_property": ["HSE06 single point with band energies (8 atoms, 108 k-points, bands at 8 k-points): 30 s on 16 vCPUs (AMD EPYC)."]}}